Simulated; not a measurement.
{"material": "amorphous SiO₂/largely crystalline HfO₂ with an oxide layer of 75% Gd and 25% Sr", "family": "dipole layers between amorphous silica and largely crystalline hafnia", "design": {"dopant": "Sr", "codopant": "Gd", "share": 75}, "added_cations_1e14_per_cm2": {"Gd": 5.44, "Sr": 1.81}, "method": "Learned potentials made this structure. NEP89 quenched the two films, and PET-MAD relaxed them, and then, with every mass set to 25 u, melted the middle of the stack at 5000 K, held it at 3200 K for 4.5 ps, cooled it to 1400 K in 9 ps and then to 100 K, and relaxed it. r²SCAN in VASP at 420 eV (PAW, Γ point, dipole correction) then relaxed it for up to 12 steps, towards 0.12 eV/Å. Atoms tagged 0 stayed where the potentials put them, and those tagged 2 moved as one body. A threshold shift is the vacuum step of a blank, which is the same stack with a layer of HfO₂, less this stack's. The learned potential is poor for open 4f shells, so it melted Y in place of Gd, and only the DFT relaxation tells the two apart. There Gd is trivalent, with its 4f electrons held in the core, so their levels are left out of the gap. Our DFT code has no PAW file of Eu, Gd or Yb with 4f in the core, so VASP calculated these cells. The undoped ones are our DFT code's.", "check_against_measurements": "This method missed its check: for six elements, differences between mean shifts were 0.32 V off, where 0.25 was allowed and predicting no change gives 0.44. That supports a large change's direction, and not its size. The other quantities are unchecked. Measured with Gd alone, in other stacks: about −0.35 V from a cap of unknown dose, though +0.11 V without the gate's silicon overlayer (Caraveo-Frescas et al., Applied Physics Letters, 2012). Measured with Sr alone, in other stacks: the most negative of five caps of unknown dose (Kirsch et al., Applied Physics Letters, 2008), whose shifts were 0.25 to 0.6 V in size (Sivasubramani et al., VLSI Symposium 2007).", "limits": "There is no silicon channel, gate metal or fixed charge, and the layer was put at the interface by hand. The potentials have no explicit long-range electrostatics. PET-MAD's energies favour large dipoles more than r²SCAN's do, so it probably exaggerates differences between layers. The slab's free faces can set its gap. The melt's height is fixed by an assumed volume for each oxide, which the added thickness mostly repeats.", "note": "This is one small glass. Its step scatters from glass to glass by 0.6 to 1.2 V, depending on the layer, so only the mean of many is a prediction. A state's shares are of its weight inside VASP's PAW spheres, and another division would give other shares.", "zero_of_the_shifts": "The blank only adds HfO₂ to HfO₂, which should shift nothing, yet its vacuum step lies 0.26 ± 0.05 V from that of the stack with no layer, for an unknown cause. So the zero of these shifts is unsure by about that much, and those from the blank were mostly more negative than the measured ones.", "threshold_shift_of_all_cells_V": {"mean": -0.618, "standard_error": 0.074, "cells": 128, "mean_from_the_stack_with_no_layer": -0.353}, "r2SCAN": {"vacuum_step_hafnia_less_silica_eV": -0.47, "slab_gap_eV": 3.874, "highest_filled_state_shares": {"Si": 0.0, "O": 0.92, "Hf": 0.05, "Gd": 0.03, "Sr": 0.0}, "lowest_empty_state_shares": {"Si": 0.35, "O": 0.53, "Hf": 0.07, "Gd": 0.03, "Sr": 0.02}, "threshold_shift_V": -1.325, "largest_force_left_eV_per_angstrom": 0.229, "dopants": {"Gd": {"effective_coordination_number": 5.13, "oxygen_bond_angstrom": 2.301, "share_of_its_oxygens_on_Si": 0.31, "share_of_its_oxygens_on_Hf": 0.76}, "Sr": {"effective_coordination_number": 4.58, "oxygen_bond_angstrom": 2.447, "share_of_its_oxygens_on_Si": 0.73, "share_of_its_oxygens_on_Hf": 0.36}}, "Si_O_Si_bridges": 43, "oxygens_on_one_Si": 10, "O_O_bonds": 0}, "structure_from_the_learned_potentials": {"cell_angstrom": [10.5, 10.5, 29.0], "elements": "Si O O Si O O Si O O O O O O O O O O O Si Si O Si O O O O Si Si O O Si O O Si Si O Si O Si Si O O O O Si Si O O O O O O O Si Si O O O Si Si Si O O Si O O O Si O O O Si O O O O Hf O O O O Hf O O O O Hf O O O O O O Hf O Hf O O Hf O O O O Hf Hf Hf Hf Hf O Hf Hf Hf Hf O Hf Hf Hf O Hf O O O O Hf O Hf O O O O O O O O O O Hf O O Hf O Hf O O Gd Sr O O O Gd O Sr Gd O O Gd O O Gd O Gd O O", "tags": "0010011010001101100100001001101110110010011110000110110111001001011101011112112111121122221212222122122211212111212211221112211122121222112221121111111111111111111", "positions_angstrom": [[9.808, 4.388, 5.964], [6.827, 3.411, 7.757], [9.349, 9.316, 11.79], [0.954, 9.727, 6.411], [6.502, 7.398, 5.415], [5.103, 5.887, 9.275], [3.013, 4.544, 9.222], [2.878, 5.903, 8.319], [8.475, 7.928, 9.694], [0.759, 0.532, 5.425], [5.803, 4.938, 5.967], [9.678, 7.114, 7.419], [5.914, 5.268, 12.544], [3.617, 8.432, 9.421], [9.866, 4.404, 7.578], [2.173, 9.635, 11.331], [8.366, 1.885, 14.522], [4.779, 7.23, 7.252], [6.358, 0.833, 6.399], [10.052, 2.058, 14.516], [8.28, 4.0, 5.569], [10.03, 7.358, 5.856], [0.396, 3.266, 5.471], [7.738, 0.859, 7.298], [6.559, 3.955, 10.227], [0.888, 8.255, 5.73], [6.811, 3.658, 6.161], [8.519, 9.388, 10.445], [3.26, 8.796, 13.77], [4.859, 0.7, 7.115], [0.119, 4.243, 8.962], [2.16, 7.116, 11.916], [7.196, 2.93, 12.461], [3.263, 0.778, 7.549], [5.768, 4.328, 8.887], [2.839, 4.796, 10.846], [3.914, 7.117, 8.595], [10.159, 9.804, 7.433], [6.13, 9.884, 12.017], [6.037, 6.415, 6.61], [4.265, 3.652, 8.576], [3.015, 9.636, 17.457], [6.245, 0.62, 13.141], [1.643, 3.737, 8.812], [2.095, 5.502, 12.159], [0.844, 1.93, 6.276], [7.196, 6.24, 7.769], [6.655, 10.052, 5.418], [10.175, 5.834, 5.289], [4.66, 10.047, 11.316], [7.038, 9.97, 10.694], [2.39, 1.992, 6.839], [0.768, 8.864, 13.552], [3.449, 9.814, 10.295], [7.415, 8.677, 5.812], [9.144, 0.175, 9.528], [10.341, 5.636, 9.792], [3.186, 0.553, 9.227], [9.21, 0.554, 7.945], [8.287, 7.394, 8.187], [6.939, 1.983, 13.715], [6.299, 2.237, 5.554], [8.869, 8.301, 5.168], [2.096, 8.548, 12.675], [10.222, 1.77, 7.475], [8.429, 5.101, 11.72], [6.422, 8.646, 12.985], [6.92, 4.389, 11.758], [7.6, 8.695, 7.454], [9.995, 3.342, 10.246], [2.43, 9.941, 7.079], [9.872, 4.788, 11.134], [9.56, 2.658, 19.779], [8.226, 9.406, 18.184], [5.344, 8.265, 18.716], [6.211, 9.07, 23.821], [4.389, 2.012, 16.086], [5.661, 0.012, 16.654], [2.713, 9.072, 23.823], [9.841, 5.346, 20.243], [8.907, 4.94, 17.678], [9.306, 10.332, 16.718], [6.079, 5.295, 20.261], [4.458, 6.667, 21.818], [0.278, 8.774, 16.812], [4.61, 5.64, 18.207], [4.456, 2.669, 23.395], [9.709, 6.631, 23.78], [0.959, 9.391, 22.01], [2.709, 3.817, 23.832], [6.413, 4.883, 16.423], [6.207, 1.376, 23.766], [10.142, 3.395, 15.451], [2.71, 0.006, 22.289], [0.952, 1.421, 21.81], [6.211, 0.007, 22.293], [4.455, 1.416, 21.809], [8.472, 9.668, 15.082], [9.711, 0.011, 22.296], [9.711, 9.074, 23.827], [2.504, 7.687, 19.467], [4.46, 9.389, 22.004], [7.96, 1.42, 21.813], [4.461, 7.923, 23.399], [8.031, 4.815, 19.506], [8.018, 1.376, 19.467], [0.957, 2.669, 23.4], [4.359, 6.848, 19.706], [6.204, 3.818, 23.822], [0.886, 1.776, 19.702], [1.497, 9.347, 18.706], [9.725, 6.834, 16.959], [7.962, 7.923, 23.4], [10.377, 7.84, 19.24], [6.208, 5.257, 22.299], [2.708, 5.258, 22.305], [4.885, 10.263, 18.39], [6.993, 3.121, 19.024], [0.96, 7.925, 23.405], [9.708, 1.378, 23.77], [0.495, 0.552, 18.121], [3.543, 0.621, 15.057], [8.343, 1.454, 17.45], [9.71, 5.261, 22.306], [7.963, 6.669, 21.817], [1.12, 6.095, 19.553], [9.476, 10.391, 20.245], [6.311, 0.2, 19.955], [7.96, 4.143, 22.012], [7.964, 9.392, 22.007], [10.375, 6.465, 15.162], [2.71, 6.63, 23.776], [0.169, 0.806, 15.372], [2.705, 1.376, 23.76], [0.959, 4.144, 22.018], [6.213, 6.627, 23.77], [6.309, 6.704, 17.155], [1.024, 5.782, 17.599], [4.455, 4.14, 22.007], [7.958, 2.671, 23.4], [9.707, 3.82, 23.832], [8.55, 8.471, 19.804], [4.455, 1.812, 18.099], [0.956, 6.672, 21.822], [9.061, 8.154, 13.847], [4.841, 5.249, 14.56], [0.158, 2.17, 13.077], [5.151, 7.442, 15.766], [5.991, 2.578, 14.906], [1.366, 4.74, 15.532], [7.985, 7.238, 16.105], [0.354, 0.96, 11.223], [1.849, 9.817, 15.391], [2.586, 5.147, 13.636], [2.884, 5.321, 20.235], [5.234, 9.323, 14.817], [3.251, 3.576, 15.916], [0.511, 5.046, 12.224], [7.982, 3.402, 16.481], [2.344, 0.081, 20.062], [4.34, 3.64, 19.361], [2.208, 3.053, 19.277], [7.735, 6.836, 18.892]]}, "structure_after_r2SCAN": {"cell_angstrom": [10.5, 10.5, 29.0], "elements": "Si O O Si O O Si O O O O O O O O O O O Si Si O Si O O O O Si Si O O Si O O Si Si O Si O Si Si O O O O Si Si O O O O O O O Si Si O O O Si Si Si O O Si O O O Si O O O Si O O O O Hf O O O O Hf O O O O Hf O O O O O O Hf O Hf O O Hf O O O O Hf Hf Hf Hf Hf O Hf Hf Hf Hf O Hf Hf Hf O Hf O O O O Hf O Hf O O O O O O O O O O Hf O O Hf O Hf O O Gd Sr O O O Gd O Sr Gd O O Gd O O Gd O Gd O O", "tags": "0010011010001101100100001001101110110010011110000110110111001001011101011112112111121122221212222122122211212111212211221112211122121222112221121111111111111111111", "positions_angstrom": [[9.808, 4.388, 5.964], [6.827, 3.411, 7.757], [9.2, 9.408, 11.765], [0.954, 9.727, 6.411], [6.502, 7.398, 5.415], [5.115, 5.895, 9.254], [2.994, 4.526, 9.207], [2.878, 5.903, 8.319], [8.498, 7.915, 9.687], [0.759, 0.532, 5.425], [5.803, 4.938, 5.967], [9.678, 7.114, 7.419], [5.906, 5.356, 12.462], [3.685, 8.457, 9.398], [9.866, 4.404, 7.578], [2.132, 9.629, 11.209], [8.377, 1.94, 14.429], [4.779, 7.23, 7.252], [6.358, 0.833, 6.399], [10.054, 2.192, 14.39], [8.28, 4.0, 5.569], [10.03, 7.358, 5.856], [0.396, 3.266, 5.471], [7.738, 0.859, 7.298], [6.589, 3.986, 10.192], [0.888, 8.255, 5.73], [6.811, 3.658, 6.161], [8.454, 9.399, 10.38], [3.207, 8.758, 13.6], [4.859, 0.7, 7.115], [0.116, 4.235, 8.958], [2.109, 7.115, 11.723], [7.244, 3.034, 12.407], [3.263, 0.778, 7.549], [5.762, 4.333, 8.879], [2.832, 4.758, 10.83], [3.914, 7.117, 8.595], [10.159, 9.804, 7.433], [6.129, 9.937, 11.874], [6.037, 6.415, 6.61], [4.265, 3.652, 8.576], [2.979, 9.768, 17.302], [6.346, 0.68, 12.954], [1.635, 3.725, 8.775], [2.07, 5.526, 12.097], [0.844, 1.93, 6.276], [7.196, 6.24, 7.769], [6.655, 10.052, 5.418], [10.175, 5.834, 5.289], [4.611, 10.158, 11.305], [6.93, 9.917, 10.475], [2.39, 1.992, 6.839], [0.701, 8.878, 13.353], [3.448, 9.84, 10.252], [7.415, 8.677, 5.812], [9.126, 0.176, 9.511], [10.373, 5.64, 9.775], [3.19, 0.581, 9.202], [9.21, 0.554, 7.945], [8.287, 7.394, 8.187], [6.965, 2.034, 13.606], [6.299, 2.237, 5.554], [8.869, 8.301, 5.168], [2.035, 8.524, 12.519], [10.222, 1.77, 7.475], [8.429, 5.2, 11.661], [6.418, 8.684, 12.825], [6.931, 4.476, 11.707], [7.6, 8.695, 7.454], [9.958, 3.354, 10.224], [2.43, 9.941, 7.079], [9.867, 4.798, 11.115], [9.497, 2.839, 19.556], [8.267, 9.306, 17.787], [5.322, 8.372, 18.514], [6.101, 9.279, 23.567], [4.341, 2.037, 15.894], [5.597, 0.092, 16.459], [2.602, 9.282, 23.569], [9.733, 5.546, 20.018], [8.86, 5.081, 17.488], [9.288, 10.485, 16.531], [5.974, 5.536, 19.999], [4.347, 6.876, 21.565], [0.253, 8.925, 16.689], [4.433, 5.832, 17.95], [4.346, 2.879, 23.141], [9.599, 6.84, 23.526], [0.849, 9.601, 21.756], [2.599, 4.027, 23.578], [6.318, 4.962, 16.361], [6.097, 1.586, 23.512], [10.114, 3.491, 15.371], [2.6, 0.216, 22.035], [0.841, 1.631, 21.556], [6.101, 0.217, 22.039], [4.345, 1.626, 21.555], [8.477, 9.75, 14.928], [9.6, 0.22, 22.042], [9.601, 9.284, 23.574], [2.42, 7.903, 19.288], [4.35, 9.599, 21.75], [7.85, 1.63, 21.56], [4.351, 8.133, 23.145], [7.942, 5.019, 19.29], [7.923, 1.632, 19.33], [0.847, 2.878, 23.146], [4.243, 7.007, 19.476], [6.094, 4.027, 23.568], [0.812, 1.96, 19.448], [1.407, 9.518, 18.508], [9.544, 7.027, 16.862], [7.852, 8.133, 23.146], [10.268, 8.06, 19.119], [6.097, 5.467, 22.045], [2.598, 5.468, 22.051], [4.83, 10.373, 18.188], [6.915, 3.32, 18.805], [0.85, 8.135, 23.151], [9.597, 1.588, 23.516], [0.435, 0.726, 17.894], [3.504, 0.67, 14.825], [8.235, 1.492, 17.336], [9.599, 5.47, 22.052], [7.852, 6.879, 21.564], [1.001, 6.351, 19.404], [9.321, 10.566, 19.973], [6.31, 0.268, 19.722], [7.85, 4.353, 21.759], [7.853, 9.602, 21.753], [10.261, 6.613, 15.081], [2.6, 6.84, 23.522], [0.19, 0.9, 15.157], [2.595, 1.585, 23.507], [0.848, 4.354, 21.764], [6.102, 6.837, 23.516], [6.204, 6.819, 16.986], [0.876, 6.043, 17.469], [4.345, 4.35, 21.754], [7.847, 2.881, 23.146], [9.597, 4.03, 23.578], [8.399, 8.692, 19.567], [4.422, 1.883, 17.91], [0.845, 6.881, 21.568], [8.913, 8.11, 13.757], [4.793, 5.256, 14.47], [0.112, 2.383, 12.939], [5.031, 7.491, 15.593], [5.962, 2.61, 14.758], [1.299, 4.904, 15.524], [7.835, 7.273, 15.838], [0.266, 0.872, 11.296], [1.803, 9.83, 15.204], [2.555, 5.29, 13.595], [2.759, 5.514, 20.0], [5.172, 9.361, 14.628], [3.244, 3.628, 15.814], [0.498, 5.064, 12.203], [7.915, 3.485, 16.369], [2.225, 0.292, 19.848], [4.227, 3.818, 19.052], [2.099, 3.234, 18.958], [7.715, 6.973, 18.618]]}, "run_times": ["melt and quench of 2 cells with the learned potential PET-MAD, 64 runs (163 atoms): 2,127 to 6,183 s each on 4 vCPUs (AMD EPYC, Intel Xeon).", "r²SCAN relaxation in VASP, 128 runs (163 atoms): 764 to 6,133 s each on 16 vCPUs (AMD EPYC, Intel Xeon).", "HSE06 single point in VASP, 4 runs (163 atoms): 1,410 to 1,821 s each on 16 vCPUs (AMD EPYC, Intel Xeon)."]}